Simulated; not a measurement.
{"formula": "Rb2C6O4Br2·2H2O", "space_group": "P2_1/c", "property": "large polarons", "method": {"name": "r²SCAN+rVV10, by Fröhlich's model and Feynman's solution of it, from the band masses, the Born charges and the vibrations at Γ, with the response to a field in r²SCAN", "program": "dft", "known_error": "In our tests on six simple semiconductors and halides, the electrons' coupling lay within 20% of the value that follows from measurements in five (listed by Devreese, arXiv:cond-mat/0004497) and was half of it in CuCl (whose measured phonon we took from memory), and holes, edges of d or f bands and compounds of Pb, Bi or Po weren't tested."}, "notes": ["Spin–orbit coupling is left out. Where an edge is made of the levels of Br, other than s levels, it can change that carrier's mass severalfold, and the other values change with the mass.", "Masses are in electron masses, at the polar phonons' energy from each band edge, and α is the Fröhlich coupling. The model leaves out short-range forces, which can trap a carrier whatever its α.", "Here k is in the reciprocal vectors of the cell that is given.", "The remaining notes are on the crystal's structure and ground state.", "The gap in r²SCAN+rVV10 is typically 20 to 30% too narrow, by our tests."], "caution": "Some of these results are doubtful; see the notes after them.", "values": {"electron_frohlich_coupling": null, "electron_polaron_binding_meV": null, "electron_polaron_mass_m_e": null, "hole_frohlich_coupling": 8.37, "hole_polaron_binding_meV": null, "hole_polaron_mass_m_e": null, "mean_longitudinal_polar_phonon_meV": 28}, "structure": {"cell": {"a": 3.899, "b": 9.417, "c": 15.184, "beta": 100.51}, "sites": [["Rb", "4e", 0.1274, 0.1624, 0.2989], ["H", "4e", 0.4936, 0.0715, 0.7547], ["H", "4e", 0.4042, 0.1436, 0.6615], ["C", "4e", 0.3748, 0.643, 0.4956], ["C", "4e", 0.3737, 0.5667, 0.5744], ["C", "4e", 0.4899, 0.5877, 0.4202], ["O", "4e", 0.2721, 0.6147, 0.6423], ["O", "4e", 0.344, 0.0629, 0.6954], ["O", "4e", 0.4904, 0.6524, 0.3487], ["Br", "4e", 0.2231, 0.6649, 0.9915]], "relaxed_in": "r²SCAN+rVV10", "starting_structure": "a measured one from the Crystallography Open Database"}, "ground_state": {"method": "r²SCAN+rVV10", "program": "dft", "energy_above_hull_meV_per_atom": 250, "magnetic_order": "none"}, "notes_on_the_results": {"notes": ["ε∞ is 3.04 and ε₀ is 5.42, and 1/ε∞ − 1/ε₀, as a mean over directions, is 0.144. The longitudinal polar modes that screen most lie between 10 and 194 meV. One mean stands for them only roughly.", "Electrons, at Γ: their bands are flat in some direction, so they have no mass, and the model doesn't apply.", "Holes, at a point near k = (0.21, 0.44, −0.54): the conductivity mass is 3.3, and α uses ⟨√m⟩² = 5.1, over 2 bands. Summed over the polar modes, α is 8.37, and with a mean phonon of 29 meV the length √(ħ/2mω) is 5.0 Å. The polaron is bound by 301 meV, and its mass is 1100. With the band's anisotropy, the coupling is taken to add to the polaron's mass as α = 12.39 would in a round band. The bands' mixing, which is left out, would make the polaron heavier. By direction and band, the masses run from about 0.98 to 56 or more, so one mass stands for them only roughly. The polaron's binding and mass count as no value, since so strongly coupled a carrier may well trap itself and hop, which a large polaron's model doesn't describe.", "The remaining notes are on the crystal's structure and ground state.", "Its volume ends 5% smaller than in the measured structure from which it began."]}, "run_times": {"this_property": ["r²SCAN+rVV10 finite-difference Γ-point phonons with their ground state (40 atoms, 36 k-points): 11 min on 16 vCPUs (Intel Xeon).", "r²SCAN DFPT permittivity and Born charges with their ground state (40 atoms, 36 k-points, further k-points of its own for the field's response): 52 s on 16 vCPUs (Intel Xeon).", "r²SCAN+rVV10 single point with band energies, 3 runs (40 atoms, 20 k-points): from 9 s (bands at 1 k-point) to 83 s (bands at 393 k-points) on 16 vCPUs (Intel Xeon), summing to 2.3 min.", "Together these used 3.7 vCPU-hours."]}}